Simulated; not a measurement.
{"formula": "HgMnGa4S8", "space_group": "P-4", "property": "refractive index and optical absorption", "method": {"name": "r²SCAN by independent particles, moved to HSE06's gap, without excitons, local fields, phonons or spin–orbit coupling", "program": "dft", "known_error": "We have no test on magnets, and in our tests on 54 other crystals with direct gaps over 1.2 eV, it missed the refractive index measured below the gap by 3% on average."}, "notes": ["In a magnet one shift for all transitions is crude, and those within an ion's own shell, which colour many such crystals, are missing. If p, d or f levels of Hg form a band edge, spin–orbit coupling mixes them, which can brighten a weak or forbidden transition, though not one that parity forbids, and can shrink the spread between polarisations.", "The onsets share the error of HSE06's gap. In our tests on eight chalcogenides of divalent manganese, HSE06 missed the measured gap by 0.3 eV on average, and was about 1 eV too narrow in the one oxide.", "The remaining notes are on the crystal's structure and ground state.", "r²SCAN can choose the wrong magnetic order, or give one to a crystal that really has none."], "caution": "Some of these results are doubtful; see the notes after them.", "values": {"refractive_index_at_long_wavelengths": 2.35, "electronic_permittivity": 5.53, "refractive_index_at_589_nm": 2.47, "refractive_index_at_589_nm_by_polarisation": {"across c": 2.48, "along c": 2.45}, "birefringence_at_long_wavelengths": 0.027, "birefringence_at_589_nm": 0.031, "abbe_number": 14, "onset_of_direct_absorption_at_1_per_μm_eV": 3.08, "onset_above_band_gap_eV": 0.14, "onset_of_direct_absorption_at_10_per_μm_eV": 3.75, "direct_absorption_at_589_nm_per_μm": 0, "efficiency_of_an_ideal_solar_cell_0.5_μm_thick_by_direct_absorption_percent": 3.9}, "structure": {"cell": {"a": 5.526, "c": 10.262}, "sites": [["Hg", "1a", 0, 0, 0], ["Mn", "1d", 0.5, 0.5, 0.5], ["Ga", "1b", 0, 0, 0.5], ["Ga", "1c", 0.5, 0.5, 0], ["Ga", "2g", 0, 0.5, 0.2524], ["S", "4h", 0.2357, 0.2414, 0.3709], ["S", "4h", 0.2699, 0.271, 0.8617]], "relaxed_in": "r²SCAN", "starting_structure": "a calculated one, made by putting other elements into a structure from the Materials Project or the Crystallography Open Database and relaxing it with the learned potential PET-OMat"}, "ground_state": {"method": "r²SCAN", "program": "dft", "energy_above_hull_meV_per_atom": 1, "magnetic_order": "antiferromagnetic"}, "notes_on_the_results": {"notes": ["Every transition is moved up by 0.78 eV, which makes the least direct gap 2.94 eV, as in HSE06. That is also its band gap.", "The transition across r²SCAN's least direct gap is weak: its Kane energy 2|p|²/m is 1.00 eV, as a mean over polarisations (0.00 across c and 3.0 along c). The first transition at that point whose mean Kane energy is 1 eV or more lies 0.15 eV higher.", "Some polarisation reaches 1 per μm at 2.98 eV, and at 3.14 eV all of them do, a spread of 0.16 eV. By axis, it is first reached at 3.11 eV across c and 2.98 eV along c.", "Up to 10 eV, the mean ε₂, smoothed by 0.1 eV, has a peak of 8.4 at 7.5 eV.", "Sunlight (AM1.5G) offers 2.2 mA/cm² above the band gap of 2.94 eV, of which a film 500 nm thick on a mirror, with no reflection at its front, absorbs 1.6. With only the radiative loss of a perfect absorber with that gap, a film's efficiency would be 3.9%.", "The order of its spins splits polarisations that the given structure makes alike, so the spread of the onsets is unsure, and the birefringence may owe something to that order.", "The remaining notes are on the crystal's structure and ground state.", "Without a U, the gap in r²SCAN of a compound with moments on an open d shell can be several times too narrow."]}, "run_times": {"this_property": ["HSE06 single point with band energies (28 atoms, 10 k-points, bands at 7 k-points, spin-polarised): 78 s on 16 vCPUs (AMD EPYC).", "r²SCAN single point with independent-particle optics (28 atoms, 64 k-points, 262 bands, k·p interpolation between the k-points, spin-polarised): 4.0 min on 16 vCPUs (Intel Xeon).", "r²SCAN single point with independent-particle optics (28 atoms, 64 k-points, 1 k-point for the optics, 57 empty bands, spin-polarised): 3.2 min on 16 vCPUs (Intel Xeon).", "Together these used 2.3 vCPU-hours."]}}